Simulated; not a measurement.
{"formula": "Pd3BiP", "space_group": "Pnma", "property": "optical response and colour of a metal", "method": {"name": "r²SCAN", "program": "dft", "known_error": "In our tests on 21 metals, its reflectance near 633 nm missed the measured one by 4 percentage points in the median, but by 19 to 28 in copper, TiN and AuAl₂, and in an earlier test by 38 in VN."}, "notes": ["The spectrum is that of independent particles, without local fields or spin–orbit coupling. The free electrons' damping isn't calculated, but taken as 0.1 eV. The transitions between bands are smeared by 0.1 eV, and their lifetimes, which would smooth peaks and dips, are left out.", "A reflectance is a flat surface's at normal incidence, and the colour is that of its mirror reflection in daylight. They and ε are means over polarisations. The film is free-standing and has that mean ε, and the sunlight is AM1.5G. The sphere is far smaller than the wavelength, and a value for a range is a mean over photon energy.", "The lowest plasmon is taken as the first energy at which ε₁ rises through zero with an ε₂ under 2, or under 5 if that zero is sharp. The strongest peak of energy loss can lie far higher. Over 8 eV ε₁ often grazes zero, so the plasmon can be many eV wide, and another zero could have counted. Its energy hasn't been tested against measurement."], "structure": {"cell": {"a": 8.685, "b": 3.794, "c": 10.635}, "sites": [["Pd", "4c", 0.0628, 0.25, 0.1995], ["Pd", "4c", 0.193, 0.25, 0.7754], ["Pd", "4c", 0.4062, 0.25, 0.0611], ["Bi", "4c", 0.3389, 0.25, 0.4981], ["P", "4c", 0.4529, 0.25, 0.8395]], "relaxed_in": "r²SCAN", "starting_structure": "a calculated one from the Alexandria database"}, "values": {"unscreened_plasma_energy_of_free_electrons_eV": 3.32, "least_unscreened_plasma_energy_over_polarisations_eV": 3.19, "polarisation_of_plasmon_and_onset": "none, as they are those of the mean ε", "lowest_plasmon_eV": 17.31, "interband_onset_eV": null, "reflectance_percent": {"450 nm": 53, "550 nm": 56, "633 nm": 61, "650 nm": 62}, "permittivity_at_633_nm": {"ε1": -7.3, "ε2": 20}, "interband_ε2": {"0.5 eV": 83, "0.75 eV": 65, "1 eV": 49, "1.25 eV": 37, "1.5 eV": 33, "2 eV": 19, "3 eV": 15, "5 eV": 7.7}, "plasmonic_quality_−ε1/ε2_at_633_nm": 0.36, "colour_CIELAB": {"L*": 80, "a*": 2, "b*": 3, "C*": 4}, "sunlight_absorbed_by_an_opaque_piece_percent": 37, "daylight_through_a_10_nm_film_percent": 24, "width_of_hyperbolic_range_eV": 0.0, "absorption_of_a_small_sphere_in_water_um2_per_um3": {"400 to 700 nm": 16, "700 to 1350 nm": 4.1}, "mean_interband_ε2_from_800_to_2500_nm": 51}, "ground_state": {"method": "r²SCAN", "program": "dft", "energy_above_hull_meV_per_atom": 63, "magnetic_order": "none"}, "notes_on_the_results": {"notes": ["The free electrons' plasma energy is 3.32 eV (3.4 along a, 3.4 along b and 3.2 along c). The mean ε₁ first rises through zero at 10.16 eV, but with an ε₂ of 3.0 that is too damped to count as a plasmon. With such a loss a zero counts only if its width is under a fifth of its energy, and this one's width is more than that energy. The lowest zero that is sharp, or has little loss, is the plasmon at 17.31 eV.", "The mean ε₂ of the transitions between bands is already over 1 at 0.3 eV, the lowest energy that is looked at, so no onset is given. A clear window, in which it stays under 1 just above the plasmon, is looked for only where the plasmon lies under 5 eV.", "At 633 nm, by axis, ε is −2.4 + 16i along a, −12 + 24i along b and −7.8 + 21i along c. Depending on the polarisation, it reflects 53% along a, 67% along b and 62% along c, a contrast of 14 points.", "The absorption of a small sphere of it in water has no strong, clear peak between 0.5 and 5 eV, but rises to 68 μm² per μm³ by 5 eV. The sphere's plasmon needs ε₁ near −3.5 and a small ε₂.", "From 2.47 eV to 2.67 eV, ε₁ is negative for one polarisation and positive for another, and that is the widest of several such stretches. But to count as hyperbolic it has to be larger in size than ε₂ in both, and no such range is 0.05 eV wide. Within that stretch it comes nearest at 2.56 eV, where ε is 0.43 + 15i along a, −4.2 + 16i along b and −3.6 + 18i along c."]}, "run_times": {"this_property": ["r²SCAN single point with independent-particle optics (20 atoms, 192 k-points, 96-point k-mesh for the optics, 313 bands, k·p interpolation between the k-points): 1.8 min on 16 vCPUs (Intel Xeon)."]}}